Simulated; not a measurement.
{"formula": "SrPd2ZnGa", "space_group": "I-4m2", "property": "electric field gradients and quadrupole couplings", "method": {"name": "r²SCAN", "program": "our DFT code", "known_error": "In our tests on 74 crystals, 83 quadrupole couplings of various elements lay typically 10% from the measured ones, and within 25% four times in five, though small ones can be far off."}, "notes": ["The gradients are for atoms at rest. Vzz is the tensor's principal value of largest size. A coupling is the size of eQVzz/h, for the isotope's tabulated quadrupole moment Q (Stone, IAEA, INDC(NDS)-0833, 2021).", "The gradient at Pd is what is left of large parts that cancel. In our repeats of gradients over 0.3 × 10²¹ V/m² that passed our other checks, our DFT code's and VASP's sizes differed by over a quarter at 3 of 36 sites of Pd and 12 of 55 of Pt."], "caution": "Some of these results are doubtful; see the notes after them.", "values": {"sites": {"Sr": {"Vzz_1e21_V_per_m2": 3.79, "asymmetry": 0.0, "isotope": "87Sr", "quadrupole_coupling_size_MHz": 27.9, "highest_NQR_line_MHz": 4.65}, "Pd": {"Vzz_1e21_V_per_m2": -4.36, "asymmetry": 0.55, "isotope": "105Pd", "quadrupole_coupling_size_MHz": 69.6, "highest_NQR_line_MHz": 19.8}, "Zn": {"Vzz_1e21_V_per_m2": 2.23, "asymmetry": 0.0, "isotope": "67Zn", "quadrupole_coupling_size_MHz": 6.57, "highest_NQR_line_MHz": 1.97}, "Ga": {"Vzz_1e21_V_per_m2": -1.6, "asymmetry": 0.0, "Vzz_axis": "along c", "isotope": "69Ga", "quadrupole_coupling_size_MHz": 6.61, "highest_NQR_line_MHz": 3.3}}}, "structure": {"cell": {"a": 4.325, "c": 10.741}, "sites": [["Sr", "2a", 0, 0, 0], ["Pd", "4e", 0, 0, 0.3731], ["Zn", "2c", 0, 0.5, 0.25], ["Ga", "2d", 0, 0.5, 0.75]], "relaxed_in": "r²SCAN", "starting_structure": "a calculated one from the Alexandria database"}, "ground_state": {"method": "r²SCAN", "program": "our DFT code", "energy_above_hull_meV_per_atom": 66, "magnetic_order": "none"}, "notes_on_the_results": {"notes": ["At Ga, a coarser mesh of k-points changes the gradient by 6%.", "By Löwdin's projections, Ga's p orbital along the axis of Vzz holds 0.83 electrons, and the two across it 0.78 each on average. These counts move charge from anions to cations, so they compare only between sites with like neighbours, and to about 0.03 electron. In our tests an imbalance of under 0.2 electron followed the gradient poorly.", "At Sr, Pd and Zn, a coarser mesh of k-points may change the gradient by up to a quarter, or by 0.04 × 10²¹ V/m² where it is small.", "The remaining notes are on the crystal's structure and ground state.", "Another structure of this formula, one from our own calculations in space group P4/nmm, lies 63 meV per atom below the crystal."]}, "run_times": {"this_property": ["Our DFT code, r²SCAN single point with electric field gradients, 2 runs (5 atoms): 31 s (1,944 k-points) and 57 s (4,000 k-points) on 4 vCPUs (AMD EPYC).", "Our DFT code, r²SCAN single point (5 atoms, 864 k-points): 25 s on 4 vCPUs (AMD EPYC).", "Together these used 7.5 vCPU-minutes."]}}